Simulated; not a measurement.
{"material": "amorphous In₁₇Sb₁₃Se₇₀", "family": "selector and phase-change alloys", "design": {"base": "Se", "second": "Sb", "second_percent": 13, "third": "In", "third_percent": 17, "fourth": null, "fourth_percent": 0}, "nominal_atomic_percent": {"In": 17.0, "Sb": 13.0, "Se": 70.0}, "method": "One cell of this glass. A learned potential (a NEP) made a melt of about 100 atoms at 1400 K. The DFT code then cooled it on r²SCAN+rVV10's own forces, from 1200 to 300 K at 14 K/ps under 0.3 GPa, at Γ, with large-core PAW datasets, a cutoff of 300 eV, a smearing of 0.15 eV, steps of 10 fs and a loose convergence of the electrons. It then relaxed the atoms and the volume at 0 K, with its usual datasets. One cell's values scatter about the glass's. The load was chosen to bring six trial glasses near their measured densities when a learned potential cooled them. So fast a quench leaves more disorder than a real glass has, and the composition may really crystallise or unmix. The DFT code calculated the cells in r²SCAN+rVV10 at Γ, without spin. A cell counts as relaxed if no force is over 0.15 eV/Å. A learned potential proposes how the ions follow a strain or a field, and directions in which it slides are pinned. That can leave one cell's modulus a fifth too high. The moduli are Voigt's averages, an upper bound. Neighbours are counted within 0.4 Å of the sum of their covalent radii but not across four-membered rings, and their means are over the atoms. The mean bond length averages each kind of bond's median. The formation energy is from the elements' crystals, in the same build and at the same cutoff but on their own k-meshes, with no correction. The electrons' responses are plain r²SCAN's. ε∞ and the Born charges are by perturbation theory, on a shifted 2×2×2 mesh. The spectrum is the DFT code's, of independent electrons on a 2×2×2 mesh, with the empty bands raised by HSE06's shift. Tauc's line is fitted where α is 100,000 to 400,000 per cm. The index is at 1550 nm, from that spectrum alone. The index leaves out the defects' absorption, below the Tauc gap or under 0.25 eV in r²SCAN. From that cut up to the foot of the range of Tauc's fit, or to 0.2 eV above the cut if that is higher, ε₂ is capped by a curve of Tauc's form, (1 − cut/E)², which is scaled to meet the spectrum there, so that ε₂ falls to zero with no step. That shape is a choice. The cut, and the share of ε₂ that the cap keeps, are the whole glass's. A nearly gapless cell's index can be a fifth from the others'. In plain r²SCAN this cell's gap is 1.14 eV at Γ, but 1.09 eV on the spectrum's mesh, so a gap at Γ overstates its band gap.", "check_against_measurements": "None of these values has been checked against measurements.", "atoms_in_the_cell": {"In": 17, "Sb": 13, "Se": 70}, "density_g_per_cm3": 5.063, "youngs_modulus_gpa": null, "mean_coordination": 2.84, "mean_bond_length_angstrom": 2.596, "formation_energy_ev_per_atom": -0.278, "static_dielectric_constant": 18.941, "refractive_index": 2.932, "tauc_gap_ev": 1.47, "bulk_modulus_gpa": null, "shear_modulus_gpa": null, "electronic_dielectric_constant": 8.967, "hse06_gap_between_levels_at_gamma_ev": 1.549, "failures": [], "structure_relaxed_by_dft": {"cubic_cell_side_angstrom": 14.378, "positions_angstrom": {"In": [[5.745, 11.585, 13.465], [13.294, 6.321, 6.509], [1.82, 7.305, 10.581], [8.092, 11.938, 2.741], [4.069, 4.727, 11.644], [7.915, 2.741, 9.729], [1.779, 1.825, 11.323], [10.542, 9.153, 5.511], [2.007, 6.863, 0.863], [9.186, 1.266, 3.064], [3.957, 12.874, 2.891], [13.051, 9.123, 11.508], [10.632, 7.159, 9.045], [5.162, 5.103, 8.203], [2.416, 4.788, 4.865], [5.282, 0.952, 13.749], [2.142, 2.186, 7.878]], "Sb": [[9.291, 0.898, 13.442], [4.471, 12.164, 6.644], [6.022, 8.066, 0.119], [1.759, 0.561, 0.587], [9.602, 7.947, 1.676], [1.649, 11.174, 13.79], [4.088, 8.822, 3.719], [8.732, 5.607, 6.344], [12.261, 13.668, 3.601], [13.73, 8.301, 3.189], [12.049, 12.603, 13.063], [7.271, 4.559, 0.844], [6.111, 8.898, 7.956]], "Se": [[6.563, 10.701, 6.151], [1.862, 4.027, 9.958], [4.016, 0.911, 1.894], [5.758, 6.927, 6.26], [6.479, 5.904, 13.068], [7.399, 0.255, 0.778], [3.438, 2.773, 13.315], [0.194, 12.835, 12.446], [5.757, 11.21, 1.779], [3.863, 11.223, 10.051], [7.813, 3.193, 5.95], [13.901, 9.557, 14.248], [9.894, 7.116, 11.472], [5.277, 3.051, 9.9], [7.664, 11.529, 10.303], [3.538, 9.831, 8.128], [4.356, 6.877, 10.06], [8.702, 9.512, 3.656], [11.997, 6.984, 12.523], [9.207, 8.878, 7.676], [2.49, 0.497, 5.415], [7.95, 12.498, 12.436], [5.713, 12.645, 9.545], [2.477, 0.197, 9.473], [13.003, 8.315, 8.745], [12.258, 10.993, 0.757], [9.665, 14.151, 7.918], [10.874, 3.445, 11.723], [11.262, 10.957, 11.268], [11.146, 5.028, 7.562], [11.159, 1.265, 4.772], [12.92, 0.561, 1.395], [3.931, 13.292, 12.822], [1.439, 12.58, 1.764], [2.162, 9.233, 2.026], [0.267, 1.964, 2.187], [12.47, 10.833, 5.769], [7.506, 0.522, 8.4], [0.519, 8.472, 5.62], [4.242, 6.119, 1.997], [7.886, 5.33, 8.797], [5.53, 14.058, 4.918], [7.868, 13.615, 4.723], [14.256, 6.177, 9.138], [13.849, 1.58, 12.5], [1.729, 5.924, 12.861], [3.468, 3.989, 2.676], [8.371, 9.156, 14.153], [14.065, 12.222, 8.676], [0.513, 13.596, 5.414], [7.32, 2.978, 3.657], [7.55, 2.468, 12.408], [7.605, 6.528, 2.545], [10.577, 2.563, 0.849], [2.989, 11.099, 4.7], [10.825, 0.05, 9.922], [14.06, 2.655, 7.01], [4.99, 9.312, 12.524], [10.203, 13.22, 1.824], [1.156, 9.733, 11.021], [9.771, 4.706, 0.188], [2.709, 7.401, 5.607], [14.255, 4.192, 5.208], [13.114, 3.834, 12.177], [13.662, 14.153, 7.357], [3.963, 3.477, 6.484], [10.809, 2.439, 9.555], [11.657, 7.031, 4.414], [0.035, 5.992, 2.374], [12.04, 11.174, 8.125]]}}, "notes_on_the_results": {"why_null": "Values of youngs_modulus_gpa, bulk_modulus_gpa and shear_modulus_gpa that aren't known to be sound are left out."}, "run_times": ["melt and quench on a learned NEP in LAMMPS, and an anneal on PET-MAD-S 1.6, of which only 4 hot melts are used here, 6 runs (100 atoms): 1,182 to 1,535 s each on 4 vCPUs (AMD EPYC, Intel Xeon).", "r²SCAN+rVV10 dynamics in the DFT code, for one of a quench's four stages, 16 runs (100 atoms): 181 to 281 s each on one H100.", "r²SCAN+rVV10 relaxation, 4 runs (100 atoms): 247 to 371 s each on 8 vCPUs (Intel Xeon).", "r²SCAN optical spectrum and HSE06 levels in the DFT code, 4 runs (100 atoms): 129 to 170 s each on 16 vCPUs (AMD EPYC, Intel Xeon).", "r²SCAN+rVV10 elastic constants in the DFT code, with the ions' moves proposed by the learned potential PET-MAD-S 1.6, 4 runs (100 atoms): 172 to 370 s each on 16 vCPUs (AMD EPYC, Intel Xeon).", "r²SCAN response to a field in the DFT code, 4 runs (100 atoms): 21 to 28 s each on one H100.", "r²SCAN+rVV10 force constants in the DFT code, along moves proposed by the learned potential PET-MAD-S 1.6, 4 runs (100 atoms): 152 to 179 s each on 16 vCPUs (AMD EPYC, Intel Xeon)."]}